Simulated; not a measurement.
{"formula": "Hf4TiZn", "space_group": "P4/mmm", "property": "orbital make-up of the electronic states", "method": {"name": "r²SCAN, with Löwdin's projections of the states", "program": "our DFT code", "known_error": "In our tests on 61 crystals, our DFT code and VASP agreed within 0.05 eV on a centre and 1 point on a share nine times in ten, but another choice of orbitals often changes a share by 10 to 60% of itself, and typically moves a centre by 0.1 eV, or by 0.3 for an early metal's d and 0.7 for a metal's p."}, "notes": ["Our DFT code projects the states on free atoms' orbitals, made orthogonal by Löwdin's method, and our own script averages over energy, so counts and shares are approximate.", "A shell's centre is the mean energy of the middle 80% of its filled states, over all its element's atoms, and its marks are the means around their 10% and 90% points. Its count includes its share of the bonds, so a formally empty shell has one too.", "In our tests against measurement (in arXiv:1505.05245 and arXiv:2007.11150), r²SCAN put the d states of Zn and Cd 1.6 to 3.2 eV too high.", "Energies are from the Fermi level, and states are counted down to −17 eV. A shell may have gaps between its marks, so its centre is a mean and needn't be a level. Weight in a distant band can pull a mark far out, and the centre too.", "Densities of states are of both spins, and are converged to about 5%, except beside narrow peaks and in dips. Those at the Fermi level are averaged over about 0.1 eV, so beside a steep edge they take in its tail.", "The rest of the states lies in shells that aren't named, such as most elements' outer s, or in no orbital, as between the atoms. Most metals' empty p shells aren't projected on, so their neighbours' counts and shares take in part of that weight.", "These states are calculated without spin–orbit coupling, which would split Hf 5d.", "The remaining notes are on the crystal's structure and ground state.", "r²SCAN can give a metal moments that are too large, or that the real one lacks, and can choose the wrong order."], "structure": {"cell": {"a": 3.211, "c": 11.82}, "sites": [["Hf", "2g", 0, 0, 0.3491], ["Hf", "2h", 0.5, 0.5, 0.1712], ["Ti", "1a", 0, 0, 0], ["Zn", "1d", 0.5, 0.5, 0.5]], "relaxed_in": "r²SCAN", "starting_structure": "a calculated one from the Alexandria database"}, "values": {"filled_shells": {"Hf 5d": {"electrons_per_atom": 3.2, "centre_eV": -1.57, "lower_mark_eV": -3.7, "upper_mark_eV": -0.3}, "Ti 3d": {"electrons_per_atom": 2.8, "centre_eV": -1.09, "lower_mark_eV": -2.6, "upper_mark_eV": -0.2}, "Zn 3d": {"electrons_per_atom": 9.9, "centre_eV": -7.37, "lower_mark_eV": -7.5, "upper_mark_eV": -7.2}}, "states_at_the_fermi_level_per_eV_per_atom": 0.84, "mean_states_per_eV_per_atom_in_ranges_from_the_fermi_level": {"−1.5 to 0 eV": 1.12, "−0.3 to 0 eV": 1.09, "0 to 0.3 eV": 0.74, "0 to 1.5 eV": 0.84}, "shares_at_the_fermi_level_percent": {"Hf 5d": 58, "Ti 3d": 19, "the rest": 22}, "states_at_the_fermi_level_per_eV_per_atom_of_its_element": {"Hf 5d": 0.74, "Ti 3d": 0.97, "Zn 3d": 0.013}}, "ground_state": {"method": "r²SCAN", "program": "our DFT code", "energy_above_hull_meV_per_atom": 52, "magnetic_order": "antiferromagnetic"}, "notes_on_the_results": {"notes": ["Within 1.5 eV of the Fermi level the density of states, per eV and atom and averaged over about 0.1 eV, is highest (1.34) at −0.40 eV. Within 1.5 eV of the Fermi level it is lowest (0.69) at +0.15 eV."]}, "run_times": {"this_property": ["Our DFT code, r²SCAN single point with density of states (12 atoms, 192 k-points, 1,350-point k-mesh for the density of states, spin-polarised): 55 s on 16 vCPUs (AMD EPYC)."]}}